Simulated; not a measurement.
{"formula": "C23H34O3", "space_group": "P1", "property": "refractive index and optical absorption", "method": {"name": "r²SCAN+rVV10 by independent particles, moved to HSE06's gap, without excitons, local fields, phonons or spin–orbit coupling", "program": "dft", "known_error": "In our tests on three crystals of molecules or rare-gas atoms the refractive index was 6 to 9% too high, partly because their relaxed cells are denser than the measured ones."}, "notes": ["Local fields, which are strong in a molecule or a molecular ion, would lower the index most along its bonds, and can halve the birefringence, though they hardly changed a carbonate's.", "The onsets rest on HSE06's gap, which is too narrow in such crystals, and leave out excitons, which lower a real edge and so take back much of that error, or reverse it. In our two tests, that gap lay 0.3 and 0.4 eV above the measured edge of absorption.", "Coordinates of k are in the reciprocal axes of the conventional cell.", "The remaining notes are on the crystal's structure and ground state.", "In a crystal of molecules, the gap in r²SCAN+rVV10 was typically 35 to 45% narrower than by G₀W₀ in our tests."], "caution": "Some of these results are doubtful; see the notes after them.", "structure": {"cell": {"a": 6.121, "b": 7.938, "c": 10.717, "alpha": 73.05, "beta": 81.6, "gamma": 70.25}, "sites": [["C", "1a", 0, 0, 0], ["C", "1a", 0.0031, 0.3289, 0.6705], ["C", "1a", 0.1944, 0.349, 0.597], ["C", "1a", 0.2496, 0.085, 0.4879], ["C", "1a", 0.2835, 0.5135, 0.5616], ["C", "1a", 0.3253, 0.434, 0.9353], ["C", "1a", 0.3567, 0.2026, 0.5342], ["C", "1a", 0.4291, 0.9706, 0.4041], ["C", "1a", 0.4512, 0.3235, 0.4133], ["C", "1a", 0.4946, 0.4684, 0.4653], ["C", "1a", 0.4972, 0.5323, 0.8656], ["C", "1a", 0.5428, 0.0804, 0.6336], ["C", "1a", 0.5434, 0.0862, 0.2892], ["C", "1a", 0.5927, 0.8962, 0.1301], ["C", "1a", 0.6408, 0.2132, 0.3337], ["C", "1a", 0.7251, 0.967, 0.2059], ["C", "1a", 0.7254, 0.3429, 0.2163], ["C", "1a", 0.7393, 0.8099, 0.0235], ["C", "1a", 0.8436, 0.4689, 0.7313], ["C", "1a", 0.8515, 0.9436, 0.9275], ["C", "1a", 0.8576, 0.2485, 0.1142], ["C", "1a", 0.8604, 0.0823, 0.1078], ["C", "1a", 0.9018, 0.8019, 0.2923], ["H", "1a", 0.0456, 0.7318, 0.2336], ["H", "1a", 0.0782, 0.0987, 0.9316], ["H", "1a", 0.1437, 0.8748, 0.0388], ["H", "1a", 0.1012, 0.1782, 0.4297], ["H", "1a", 0.1459, 0.6379, 0.5169], ["H", "1a", 0.1833, -0.0072, 0.5704], ["H", "1a", 0.1938, 0.5227, 0.9886], ["H", "1a", 0.2376, 0.4048, 0.8662], ["H", "1a", 0.3236, 0.5412, 0.6482], ["H", "1a", 0.303, 0.398, 0.3496], ["H", "1a", 0.3435, 0.8964, 0.3662], ["H", "1a", 0.4128, 0.3042, 1.0037], ["H", "1a", 0.4145, 0.6651, 0.7981], ["H", "1a", 0.4042, 0.18, 0.2237], ["H", "1a", 0.463, -0.0011, 0.7164], ["H", "1a", 0.4454, 1.0128, 0.0856], ["H", "1a", 0.5042, 0.5909, 0.3883], ["H", "1a", 0.5624, 0.8644, 0.4671], ["H", "1a", 0.5176, 0.7958, 0.1991], ["H", "1a", 0.5911, 0.5567, 0.9341], ["H", "1a", 0.5747, 0.4593, 0.1733], ["H", "1a", 0.6133, 0.1641, 0.6711], ["H", "1a", 0.687, 0.9841, 0.5921], ["H", "1a", 0.658, 0.4115, 0.5148], ["H", "1a", 0.6287, 0.7735, 0.971], ["H", "1a", 0.7128, 0.0686, 0.8824], ["H", "1a", 0.7885, 0.1278, 0.3946], ["H", "1a", 0.8226, 0.6987, 0.3528], ["H", "1a", 0.8323, 0.4075, 0.2485], ["H", "1a", 0.875, 0.6815, 0.0656], ["H", "1a", 0.9223, 0.7968, 0.7982], ["H", "1a", 0.9561, 0.3228, 0.0389], ["H", "1a", 0.9611, 0.2014, 0.6877], ["H", "1a", 0.9761, 0.8504, 0.3565], ["O", "1a", -0.0026, 0.866, 0.8289], ["O", "1a", 0.664, 0.4116, 0.7942], ["O", "1a", 0.8619, 0.6187, 0.7287]], "relaxed_in": "r²SCAN+rVV10", "starting_structure": "a measured one from the Crystallography Open Database"}, "values": {"refractive_index_at_long_wavelengths": 1.66, "electronic_permittivity": 2.74, "refractive_index_at_589_nm": 1.68, "refractive_index_at_589_nm_by_polarisation": {"at 37° from c": 1.6, "at 28° from b": 1.7, "at 53° from c": 1.72}, "birefringence_at_long_wavelengths": 0.106, "birefringence_at_589_nm": 0.119, "abbe_number": 44, "onset_of_direct_absorption_at_1_per_μm_eV": 4.75, "onset_above_band_gap_eV": 0.03, "onset_of_direct_absorption_at_10_per_μm_eV": 5.1, "direct_absorption_at_589_nm_per_μm": 0, "efficiency_of_an_ideal_solar_cell_0.5_μm_thick_by_direct_absorption_percent": 0.0}, "ground_state": {"method": "r²SCAN+rVV10", "program": "dft", "energy_above_hull_meV_per_atom": 109, "magnetic_order": "none"}, "notes_on_the_results": {"notes": ["Every transition is moved up by 0.91 eV, which makes the least direct gap 4.74 eV, as in HSE06. The band gap in HSE06 is 4.71 eV, and without phonons nothing is absorbed between the two.", "The transition across r²SCAN+rVV10's least direct gap, at the zone-boundary point k = (0.5, 0, 0), is forbidden or nearly so: its Kane energy 2|p|²/m is under 0.01 eV. The first transition at that point whose mean Kane energy is 1 eV or more lies 0.61 eV higher.", "Some polarisation reaches 1 per μm at 4.74 eV, but from 4.82 to 5.05 eV none does, and only at 5.88 eV do they all. The first polarisation lies at 33° from c and the last nearly perpendicular to the ab plane, 41° apart. In between, the strongest absorption falls back to 0.00 per μm, at 4.95 eV.", "Up to 12 eV, the mean ε₂, smoothed by 0.1 eV, has peaks of 1.9 at 5.4 eV, 1.4 at 6.2 eV and 1.1 at 8.3 eV.", "A weaker band lies below the main absorption, and the onset at 1 per μm may be either's.", "The remaining notes are on the crystal's structure and ground state.", "Its volume ends 7% smaller than in the measured structure from which it began. The calculation leaves out thermal and zero-point expansion."]}, "run_times": {"this_property": ["HSE06 single point with band energies (60 atoms, 12 k-points, bands at 7 k-points): 33 s on 16 vCPUs (AMD EPYC).", "r²SCAN+rVV10 single point with independent-particle optics (60 atoms, 48 k-points, 12-point k-mesh for the optics, 199 bands, k·p interpolation between the k-points): 41 s on 16 vCPUs (AMD EPYC).", "r²SCAN+rVV10 single point with independent-particle optics (60 atoms, 48 k-points, 1 k-point for the optics, 84 empty bands): 47 s on 16 vCPUs (AMD EPYC).", "Together these used 32 vCPU-minutes."]}}